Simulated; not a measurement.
{"film": "Ru", "face": "Ru(0001)", "precursor": "[RuCl2(CO)3]2", "co_reactants": ["O2"], "about": "A calculated cycle of thermal atomic layer deposition (ALD), in growth on one face of the film itself, so it says nothing of nucleation on another material. Its values are calculated, and use a measurement only where they say so. The precursor and the process may never have been tried, and volatility wasn't calculated. * marks an adsorbed species, (g) a gas and (s) a solid. Formulas show which atoms are joined, and no multiple bonds.", "caveat": "In rev-vdW-DF2's tests of this slab with Cl, CO and an adatom, a finer k-mesh than the energies' moved an energy of adsorption by up to 0.01 eV (0.5%), a wider cell (where the site was the same) by 0.01 eV (0.6%), and more held layers by 0.07 eV (3.3%), where the percentages are of those energies' mean size.", "series": ["Thermal ALD on Ru(0001) with O2, in which the metal's precursor changes", "Thermal ALD on Ru(0001) from [RuCl2(CO)3]2, in which the co-reactant changes", "Thermal ALD from [RuCl2(CO)3]2 and O2, in which the film or its face changes"], "conditions": "[RuCl2(CO)3]2 at 10 Pa for 2 s, then O2 at 100 Pa for 10 s, each followed by 5 s in vacuum. Single RuCl2(CO)3 units are in equilibrium with larger molecules, which are taken to land as such units with no barrier.", "method": {"slab": "The slab was cut from the crystal at rev-vdW-DF2's lattice (a = 2.711, c = 4.276 Å), and is 6.4 Å thick, with its lowest 50% of atoms held.", "dft": "Plane-wave PAW DFT in our DFT code. Each adsorbed fragment and each step was calculated alone on a slab about 11 to 14 Å wide. Learned potentials proposed poses and paths, and rev-vdW-DF2 gave the structures and the adsorbates' harmonic vibrations. r²SCAN+rVV10, optB88-vdW and RPBE are single points on those. optB88-vdW is close kin to rev-vdW-DF2, so their agreement shows little. RPBE has no dispersion, and can leave a molecule unbound on those structures, which acts as a false barrier to its landing, so its kinetics means little for bulky precursors.", "network": "The steps were listed by rule: the loss of each ligand, the scissions of small fragments, chosen transfers of H and of ligands, and the ways to volatile products. A step outside that list may be faster. A metal complex or silane that any of our cycles doses is taken only in the pose in which it lands, even where a step makes it on the face. Some have a form that is lower by 0.2 to about 2 eV, so such a step can be far too slow. No step here joins C* to C2*, which can matter. ", "rates": "Harmonic transition-state theory, on the adsorbates' own modes less a saddle's lowest, with those under 50 cm⁻¹ raised to that, and ideal gases with their full entropy. There's no tunnelling, and equivalent paths count once. Diffusion and a molecule's landing in its adsorbed state are assumed to have no barrier. An atom joins or leaves a solid, with no barrier, as a bare adatom. On a flat face a lone one usually lies well above the solid, so the last ligand may leave more easily at a real step or island. A metal atom can also do so with one of the face's O, as at a kink, and in a further run with one halogen. Either can give etching, which may or may not be real. Where DFT's layers of a compound film's own elements, or of Al or Zn, gather into islands, atoms also pass straight between those and the solids, which can speed etching as well as growth, though a step's values are a lone adatom's. Other atoms first have to leave theirs.", "simulation": "Our own mean-field rate equations, with 15 sites a nm² and nothing fitted to measurements, ran from the clean face for up to 100 cycles. Residues can go on building up for thousands, so even a growth that isn't marked as still changing may later fall, or stop. By-products never return, one with a metal, Si or B but no C or H leaves no faster than its vapour pressure in that functional allows (where it isn't also a reactant, and the calculated solids and 100 Pa of O2 can make it up; RPBE's is often many powers of ten above the others', and can give false etching), and the face keeps its structure. In a cycle, residues stay on top and block the face, and a solid that their chemical potentials favour is only noted. The precursor was also run by itself, on the steps that all its cycles on this face share, and once more with its metal's carbides, nitrides, oxides and phosphides free to grow and one atomic layer of the film within reach. Any carbon of its own can also become graphite, with no barrier, in a third such run, and in no other. In those three its own O, and its N except on a nitride, are crowded as its other fragments are. No other solid has a surface of its own, so the model can miss the growth of an oxide that ends a real window. The cycles ended sooner only where they repeated exactly, or were very slow to integrate. Any others are marked as still changing if their deposit varied by over 5% plus 0.005 atoms a nm² in the last 30, unless they swing. A swing's mean can depend on the time steps. Bare foreign adatoms that are under 1e-20 a site name no solid, unless the face also holds islands of them, or bare carbon chains. A gas whose solids weren't calculated is assumed to have another halide's vapour pressure: RuCl3 takes RuI3's. In rev-vdW-DF2 at 300 °C, 37 pairs of one metal's like chlorides, bromides and iodides, of which at least one was under 100 Pa, differed by a mean 0.8 powers of ten (6% of the free energy of vaporisation), and Mo's and Rh's fluorides by up to 4.", "crowding": "A fragment's binding weakens as in DFT's layers of it, or of one with the same two or more atoms other than H, and steeply beyond the densest, which a small cell can make too sharp for a large ligand. Any other, and NH3, is raised by the layer's spreading pressure times its van der Waals footprint, and if it's volatile by at most its binding. Any attraction in DFT's layers is left out, unless single atoms gather into islands. A gas with a calculated vapour pressure counts as volatile above 1e-4 Pa, a sharp switch that can itself start or stop the growth. Only this cycle's own layers lend their curves, so another cycle on this face may crowd the same fragment differently. A molecule that may lie on top of the layer takes almost no room, so one that evaporates slowly can pile up past a layer. A metal complex's saddle is raised as its reactants are, and any other by the mean of its two sides. There are no hydrogen bonds between unlike species, so NH3 and H2O are hindered too much. In 5678 of our rev-vdW-DF2 calculations of a fragment or a saddle in a layer of another, made after this rule was chosen, the mean rise was 0.52 eV, and 0.80 eV by this rule, whose mean error was 0.50 eV (77% of the rises' mean size). 40% of those layers were of O, CO, Cl or F, and 75% on pure metals. A full layer can jam, since a step's products need their whole size in it, which can give a false lack of growth. Growth can be very sensitive to those sizes: making one residue 7% smaller cut one cycle's a hundredfold, and giving fragments that differ only in H their own sizes, in place of one, moved some onsets by over 200 K, in several functionals alike. The model also assumes that H crowds only H, that bare metal atoms crowd only each other, that a co-reactant's own O, N, halogen, Si, B, Al or Zn species crowd only each other (but for O beside a halide or oxide precursor), and that all the rest crowd each other. In DFT's layers those groups do crowd each other. The assumption stands in for a real layer's defects and for reactions on top of it, so the groups' amounts can add up to more than a real face holds. One further run has a single group."}, "checks_against_measurements": ["This model missed our pass mark against published processes (70% of each outcome right, and temperatures within 50 K, better than guessing their median and 75% in order). So did an earlier version, whose cases guided its changes. It ran at its own doses, on flat faces, and is fitted to no case, but wasn't built blind to any. Growth counted, self-limited or not, at any temperature that the paper tried, unless one foreign solid stayed favoured. The figures are rev-vdW-DF2's. Its new cases are too few for a pass. Of 6 processes that grew the metal, it grew it in 3, but all of those are just old cases with one more dose. In 6 that grew an oxide or a nitride, it grew no metal, but nothing else either. For 7 precursors, its temperatures of decomposition were a mean 219 K from the published ones (42% of the absolute temperature; +162 K with its sign), or 120 K (23%; +40 K) if their carbon can become graphite, against 85 K for guessing their median. Many of the published ones are only upper bounds, and one is disputed. On the old cases, which are no test of the changes, it grew the metal in 19 of the 24 that did (RPBE in 4, and rev-vdW-DF2 in 2 if every adsorbate crowds every other), and wrongly in 3 of the 11 that didn't. It was off by 78 K (16%; +58 K) in 18 lowest reported temperatures of growth, against 47 K for guessing, and by 267 K (50%; +255 K) in 8 of decomposition, or 126 K (24%; +37 K) with graphite, against 86 K. Temperatures outside 50 to 650 °C count as those ends, and without graphite 9 of the 15 precursors didn't decompose below 650 °C. Most of the processes that grew the metal burn the ligands of Ru, Rh or Ir, and none confirms the model's growth from a chloride, or of a silicide or an aluminide.", "Against the tabulated enthalpies of 26 whole reactions of 12 precursors (halides, carbonyls and RuO₄), for each molecule of precursor, the mean absolute error was 1.57 eV (47% of the mean size) in rev-vdW-DF2, 1.59 (47%) in r²SCAN+rVV10, 1.94 (57%) in optB88-vdW and 1.76 (52%) in RPBE. Every one was too far uphill in every method, so the methods' spread doesn't show this error. VASP repeated three of them in all but RPBE, and was a further 0.05 to 0.36 eV uphill (2% to 13% of the error). In rev-vdW-DF2, 93 differences between them of over 0.3 eV (5.1 on average) were 15% off, and 95% had the right sign. So rev-vdW-DF2 missed our pass mark (0.5 eV and 15%). For 3 that burn two precursors' ligands, the mean absolute error was 5.53 eV (8.9% of the mean size) in rev-vdW-DF2, 4.46 (7.1%) in r²SCAN+rVV10, 5.67 (9.1%) in optB88-vdW and 4.88 (7.8%) in RPBE. So rev-vdW-DF2 missed our pass mark (the same).", "Against 15 barriers of small molecules on Ru, Rh, Ir and NiAl, derived from measurements (three are those of functionals that match molecular beams, one of them RPBE), the mean absolute error was 0.41 eV (46% of the mean size) in rev-vdW-DF2, 0.50 (55%) in r²SCAN+rVV10, 0.35 (39%) in optB88-vdW and 0.16 (18%) in RPBE. On average rev-vdW-DF2 put the 7 from the gas 0.56 eV (77%) too low, the 5 splittings on the surface 0.29 eV (31%) too low and the 3 recombinations 0.28 eV (22%) too high. In rev-vdW-DF2, 29 differences between them of over 0.2 eV (0.87 on average) were 58% off, and 86% had the right sign. So rev-vdW-DF2 missed our pass mark (0.2 eV and 25%, with differences under 50% off and 85% right in sign). RPBE met it. Trends between faces are barely tested. No measured case had a halogen, a precursor or a large ligand, or was on Mo or a silicide.", "Against 9 binding energies of H, O and small molecules on Ru, Rh and Ir, derived from measurements, the mean absolute error was 0.33 eV (29% of the mean size) in rev-vdW-DF2, 0.49 (43%) in r²SCAN+rVV10, 0.33 (29%) in optB88-vdW and 0.29 (25%) in RPBE. In rev-vdW-DF2, all of them were too strong. RPBE's error is mostly that of NH₃ and two alkanes, which it binds too weakly or not at all. In rev-vdW-DF2, 7 differences between them of over 0.2 eV (0.61 on average) were 25% off, and 100% had the right sign. So rev-vdW-DF2 missed our pass mark (0.2 eV and 25%, with differences under 50% off and 85% right in sign). Trends between faces are barely tested. No measured case had a halogen, a precursor or a large ligand, or was on Mo or a compound."], "this_network": {"fragments": 26, "steps": {"with a saddle": 26, "with no saddle on their lowest proposed path": 2, "with an estimated top": 1, "dropped, since a fragment of theirs falls apart by itself": 1}, "layers": 5}, "how_steps_are_given": "Each functional's list is the reaction energy and the barrier (electronic, in eV), and log10 of the rate constant per second at 200, 300 and 400 °C. All are for the bare face, and count from reactants that lie apart, so crowding changes them. A rate is the constant times each reactant's coverage, and a landing's is for one site at its dose's pressure. The bonds and the prefactor are rev-vdW-DF2's, and the prefactor goes with the electronic barrier at 300 °C. The lists of fastest steps rank only scissions, chosen transfers and desorption, and not additions or most other reverse steps, which may be faster.", "cycle": {"simulation": "rev-vdW-DF2's at 400 °C", "outcome": "no growth of Ru, with solid RuO2 favoured", "route": "A closed route for one unit of film, which doesn't run at any useful rate. It's pieced together from the commonest steps in any of that simulation's cycles, with a preference for taking up a co-reactant and for ordinary by-products.", "net": {"reaction": "RuCl2(CO)3(g) + 3/2 O2(g) → Ru(s) + 3 CO2(g) + Cl2(g)", "electronic energy, and free energy at 200, 300 and 400 °C with each gas at 1 bar, in eV": {"rev-vdW-DF2": [-5.63, -6.2, -6.33, -6.45], "r²SCAN+rVV10": [-5.34, -5.91, -6.03, -6.15], "optB88-vdW": [-5.48, -6.04, -6.17, -6.29], "RPBE": [-5.31, -5.88, -6.01, -6.13]}, "agreement": "The functionals agree on the sign at 300 °C, where they differ by up to 0.32 eV, or 5% of its mean size.", "by_other_methods": {"about": "Enthalpy at 298 K, partly from measurement. The gases and the solid's free atoms are in each method, in Gaussians, with rev-vdW-DF2's vibrations. The atoms condense by their elements' measured enthalpies of sublimation (CRC Handbook, 2000), and a compound forms from its elements in rev-vdW-DF2. It has no spin–orbit coupling, whose lowering of a heavy atom would put deposition further downhill. No rate or simulation uses it. Against the tabulated enthalpies of 12 reductions of gaseous halides and oxides by H₂, the mean absolute error was 0.46 eV (20% of the mean size) in ωB97M-V, 0.55 (23%) in ωB97M(2) and 0.35 (15%) in CCSD(T). So ωB97M-V missed our pass mark (0.5 eV and 15%). On the 26 reactions by which the slabs' methods were checked, the mean absolute error was 0.72 eV (21% of the mean size) in ωB97M-V, 0.85 (25%) in ωB97M(2) and 0.32 (9.4%) in CCSD(T). On the 3 that burn ligands, the mean absolute error was 1.68 eV (2.7% of the mean size) in ωB97M-V, 1.68 (2.7%) in ωB97M(2) and 0.32 (2.1%) in CCSD(T) (on the 1 that gave a value). No scored case had Rh or Ir.", "enthalpy_at_25_°C_eV": {"CCSD(T)": -5.75, "ωB97M-V": -6.13, "ωB97M(2)": -5.43}}}, "doses": [{"dose": "[RuCl2(CO)3]2", "sum": "RuCl2(CO)3(g) + 3 O* → Ru(s) + 3 CO2(g) + Cl2(g)", "steps": [{"step": "RuCl2(CO)3(g) → RuCl2(CO)3*", "rev-vdW-DF2": [-4.84, 0.0, 1.3, 2.9, 3.6], "r²SCAN+rVV10": [-5.38, 0.0, 0.2, 2.0, 3.1], "optB88-vdW": [-4.75, 0.0, 0.9, 2.5, 3.5], "RPBE": [-2.7, 0.0, 3.7, 3.7, 3.6]}, {"step": "RuCl2(CO)3* → RuCl2(CO)2* + CO*", "note": "In DFT further bonds parted beyond its top.", "rev-vdW-DF2": [-0.64, 0.2, 10.5, 10.9, 11.1], "r²SCAN+rVV10": [-0.75, 0.15, 11.0, 11.3, 11.5], "optB88-vdW": [-0.64, 0.2, 10.5, 10.9, 11.1], "RPBE": [-0.65, 0.19, 10.6, 11.0, 11.2], "bonds_at_the_saddle": "Ru–C 3.13 Å", "log10_prefactor": 12.7}, {"step": "RuCl2(CO)2* → RuCl2(CO)* + CO*", "rev-vdW-DF2": [0.32, 0.51, 8.2, 9.2, 9.8], "r²SCAN+rVV10": [0.33, 0.54, 7.9, 8.9, 9.6], "optB88-vdW": [0.36, 0.52, 8.2, 9.1, 9.8], "RPBE": [0.26, 0.52, 8.1, 9.1, 9.7], "bonds_at_the_saddle": "Ru–C 3.18 Å", "log10_prefactor": 13.7}, {"step": "RuCl2(CO)* → RuCl2* + CO*", "rev-vdW-DF2": [-0.4, 0.15, 11.1, 11.4, 11.7], "r²SCAN+rVV10": [-0.45, 0.12, 11.4, 11.7, 11.9], "optB88-vdW": [-0.48, 0.1, 11.7, 11.9, 12.1], "RPBE": [-0.68, 0.0, 12.7, 12.7, 12.8], "bonds_at_the_saddle": "Ru–C 2.41 Å", "log10_prefactor": 12.7}, {"step": "RuCl2* → RuCl* + Cl*", "rev-vdW-DF2": [-0.32, 0.3, 9.5, 10.0, 10.4], "r²SCAN+rVV10": [-0.29, 0.32, 9.3, 9.9, 10.3], "optB88-vdW": [-0.29, 0.33, 9.2, 9.8, 10.2], "RPBE": [-0.48, 0.38, 8.6, 9.3, 9.8], "bonds_at_the_saddle": "Ru–Cl 3.02 Å", "log10_prefactor": 12.7}, {"step": "RuCl* → Ru* + Cl*", "rev-vdW-DF2": [-0.14, 0.43, 7.8, 8.6, 9.1], "r²SCAN+rVV10": [-0.18, 0.39, 8.2, 8.9, 9.4], "optB88-vdW": [-0.07, 0.47, 7.3, 8.2, 8.8], "RPBE": [0.21, 0.77, 4.1, 5.5, 6.5], "bonds_at_the_saddle": "Ru–Cl 2.69 Å", "log10_prefactor": 12.3}, {"step": "CO* + O* → CO2*", "times": "3", "rev-vdW-DF2": [1.39, 1.67, -4.9, -1.8, 0.4], "r²SCAN+rVV10": [1.45, 1.85, -6.7, -3.3, -0.9], "optB88-vdW": [1.46, 1.68, -5.0, -1.9, 0.3], "RPBE": [1.5, 1.68, -4.9, -1.8, 0.3], "bonds_at_the_saddle": "O–C 1.69 Å", "log10_prefactor": 12.9}, {"step": "CO2* → CO2(g)", "times": "3", "rev-vdW-DF2": [0.5, 0.5, 10.9, 11.8, 12.4], "r²SCAN+rVV10": [0.74, 0.74, 8.3, 9.7, 10.6], "optB88-vdW": [0.45, 0.45, 11.4, 12.2, 12.8], "RPBE": [-0.37, 0.0, 13.0, 13.1, 13.1], "log10_prefactor": 16.2}, {"step": "2 Cl* → Cl2(g)", "note": "No minimum was found for Cl2*, whose pieces stand for it.", "rev-vdW-DF2": [5.22, 5.22, -38.9, -29.4, -22.7], "r²SCAN+rVV10": [5.78, 5.78, -44.9, -34.3, -26.9], "optB88-vdW": [5.14, 5.14, -38.1, -28.7, -22.1], "RPBE": [4.19, 4.19, -28.0, -20.4, -15.0], "log10_prefactor": 16.5}, {"step": "Ru* → Ru(s)", "reaction_energy_eV": {"rev-vdW-DF2": -1.34, "r²SCAN+rVV10": -1.37, "optB88-vdW": -1.26, "RPBE": -1.24}}]}, {"dose": "O2", "sum": "3/2 O2(g) → 3 O*", "steps": [{"step": "O2(g) → O2*", "times": "3/2", "rev-vdW-DF2": [-1.0, 0.0, 5.2, 5.1, 5.1], "r²SCAN+rVV10": [-0.82, 0.0, 5.2, 5.1, 5.1], "optB88-vdW": [-1.02, 0.0, 5.2, 5.1, 5.1], "RPBE": [-0.36, 0.0, 5.2, 5.0, 4.7]}, {"step": "O2* → 2 O*, with no saddle by assumption", "times": "3/2", "note": "Many starts of O2* fell apart as they relaxed on the learned potential PET-MAD, so the simulation lets it split and rejoin with no saddle, beside any path that has one. DFT didn't test that.", "reaction_energy_eV": {"rev-vdW-DF2": -5.12, "r²SCAN+rVV10": -5.59, "optB88-vdW": -5.11, "RPBE": -4.73}}]}]}, "competing_reactions": {"fastest_steps_of_each_reactant_and_ligand": {"RuCl2(CO)3*": [{"step": "RuCl2(CO)3* → RuCl(CO)3* + Cl*", "note": "In DFT further bonds parted beyond its top.", "rev-vdW-DF2": [-0.9, 0.03, 12.0, 12.1, 12.1], "r²SCAN+rVV10": [-1.03, 0.02, 12.1, 12.1, 12.1], "optB88-vdW": [-0.8, 0.03, 12.0, 12.0, 12.1], "RPBE": [-0.64, 0.01, 12.2, 12.2, 12.2], "bonds_at_the_saddle": "Ru–Cl 3.18 Å", "log10_prefactor": 12.3}, {"step": "RuCl2(CO)3* → RuCl2(CO)2* + CO*", "values": "as above"}, {"step": "RuCl2(CO)3* + O* → RuCl2(CO)2* + CO2*", "note": "Its top is the highest of several saddles. In DFT further bonds parted beyond its top.", "rev-vdW-DF2": [0.75, 1.67, -5.6, -2.5, -0.3], "r²SCAN+rVV10": [0.71, 1.7, -6.0, -2.8, -0.6], "optB88-vdW": [0.82, 1.72, -6.1, -2.9, -0.7], "RPBE": [0.84, 1.81, -7.1, -3.7, -1.4], "bonds_at_the_saddle": "Ru–C 2.45 Å, C–O 1.33 Å", "log10_prefactor": 12.2}, {"step": "RuCl2(CO)3* → RuCl2(CO)3(g)", "rev-vdW-DF2": [4.84, 4.84, -33.4, -24.5, -18.3], "r²SCAN+rVV10": [5.38, 5.38, -39.2, -29.3, -22.4], "optB88-vdW": [4.75, 4.75, -32.5, -23.7, -17.6], "RPBE": [2.7, 2.7, -10.6, -5.7, -2.3], "log10_prefactor": 18.0}], "O2*": [{"step": "O2* → 2 O*", "note": "Its lowest proposed path had no saddle. Any further barrier is the height of a pose on that path over the lowest one.", "rev-vdW-DF2": [-5.12, 0.0, 13.0, 13.1, 13.1], "r²SCAN+rVV10": [-5.59, 0.0, 13.0, 13.1, 13.1], "optB88-vdW": [-5.11, 0.0, 13.0, 13.1, 13.1], "RPBE": [-4.73, 0.0, 13.0, 13.1, 13.1], "log10_prefactor": 13.1}, {"step": "O2* → O2(g)", "rev-vdW-DF2": [1.0, 1.0, 5.8, 7.5, 8.7], "r²SCAN+rVV10": [0.82, 0.82, 7.7, 9.1, 10.1], "optB88-vdW": [1.02, 1.02, 5.5, 7.3, 8.5], "RPBE": [0.36, 0.36, 12.6, 13.1, 13.1], "log10_prefactor": 16.3}], "CO*": [{"step": "CO* → CO(g)", "rev-vdW-DF2": [2.03, 2.03, -5.3, -1.7, 0.8], "r²SCAN+rVV10": [2.22, 2.22, -7.3, -3.4, -0.6], "optB88-vdW": [1.99, 1.99, -4.8, -1.3, 1.1], "RPBE": [1.65, 1.65, -1.2, 1.7, 3.7], "log10_prefactor": 16.2}, {"step": "CO* → C* + O*", "rev-vdW-DF2": [-0.25, 2.03, -8.7, -5.1, -2.5], "r²SCAN+rVV10": [-0.44, 2.07, -9.1, -5.4, -2.8], "optB88-vdW": [-0.18, 2.13, -9.8, -5.9, -3.2], "RPBE": [0.21, 2.42, -12.9, -8.5, -5.4], "bonds_at_the_saddle": "C–O 1.77 Å", "log10_prefactor": 12.8}]}, "the_precursor_alone": {"about": "One dose and purge of the precursor on the clean face at 400 °C, in rev-vdW-DF2's simulation.", "gases_given_off_less_taken_up_per_nm2": {"CO(g)": 67, "RuCl2(CO)3(g)": -22, "Cl2(g)": 18, "[RuCl2(CO)3]2(g)": -0.29, "RuCl3(g)": 0.028}, "left_on_each_nm2": {"Cl*": 7.8}, "doubt": "For its gases to leave at 400 °C, the model's crowding has to weaken their binding: Cl2's by at least 2.9 eV. On a real face they may stay, or react in another way.", "one_of_its_routes": "RuCl2(CO)3(g) → Ru(s) + Cl2(g) + 3 CO(g)", "steps": [{"step": "RuCl2(CO)3(g) → RuCl2(CO)3*", "values": "as above"}, {"step": "RuCl2(CO)3* → RuCl2(CO)2* + CO*", "values": "as above"}, {"step": "RuCl2(CO)2* → RuCl2(CO)* + CO*", "values": "as above"}, {"step": "RuCl2(CO)* → RuCl2* + CO*", "values": "as above"}, {"step": "RuCl2* → RuCl* + Cl*", "values": "as above"}, {"step": "RuCl* → Ru* + Cl*", "values": "as above"}, {"step": "CO* → CO(g)", "times": "3", "values": "as above"}, {"step": "2 Cl* → Cl2(g)", "values": "as above"}, {"step": "Ru* → Ru(s)", "values": "as above"}]}, "by_thermodynamics": {"about": "Each reactant's most favourable overall reaction by itself or with the film, whatever its rate, among the calculated solids and this network's gases, by rev-vdW-DF2's free energy at 300 °C.", "[RuCl2(CO)3]2": {"reaction": "[RuCl2(CO)3]2(g) → 2 Ru(s) + 3 C(s) + 3 CO2(g) + 2 Cl2(g)", "electronic energy, and free energy at 200, 300 and 400 °C with each gas at 1 bar, in eV": {"rev-vdW-DF2": [2.17, -0.09, -0.54, -0.97], "r²SCAN+rVV10": [2.83, 0.57, 0.13, -0.3], "optB88-vdW": [2.59, 0.33, -0.11, -0.54], "RPBE": [2.49, 0.23, -0.21, -0.65]}, "agreement": "The functionals disagree on the sign at 300 °C, where they differ by up to 0.67 eV, or 271% of its mean size."}, "O2": {"reaction": "Ru(s) + O2(g) → RuO2(s)", "electronic energy, and free energy at 200, 300 and 400 °C with each gas at 1 bar, in eV": {"rev-vdW-DF2": [-3.52, -2.56, -2.37, -2.18], "r²SCAN+rVV10": [-3.73, -2.77, -2.58, -2.4], "optB88-vdW": [-3.79, -2.83, -2.64, -2.45], "RPBE": [-2.5, -1.54, -1.35, -1.16]}, "agreement": "The functionals agree on the sign at 300 °C, where they differ by up to 1.29 eV, or 58% of its mean size."}}, "decomposition_in_the_gas": {"method": "Single points in Gaussian bases in our DFT code, on PBE0-D3(BJ) structures, for the single steps that a search with the learned potential OrbMol-v2 found likeliest. Saddles have transition-state theory's rates, and bonds that break without one a ceiling, from rejoining at every collision. The rates are for 10 Pa of the vapour in 100 Pa of N2, and are forward ones alone, so less is lost where the products rejoin. Surfaces, chains and routes of several steps aren't counted, and can be far faster. Against 5 measured rates of silanes' and aluminium alkyls' eliminations at high pressure, the rates were off by a mean factor of 18.1 in ωB97M-V, 19.8 in PBE0-D3(BJ) and 86.0 in r²SCAN-D4. As free-energy barriers, in ωB97M-V, 8 differences between them of over 0.2 eV (0.68 on average) were 29% off, and 100% had the right sign. So ωB97M-V missed our pass mark (tenfold, with differences under 50% off and 85% right in sign). No transition metal's rate was checked, nor the slowing at low pressure. These rates aren't in the simulation.", "[RuCl2(CO)3]2": {"fastest_at_400_°C": "Ru2Cl4(CO)6 → Ru2Cl4(CO)5 + CO", "doubts": ["Some of these results are doubtful; see the notes after them."], "log10 of a ceiling on the calculated channels' forward rate per second at 200, 300 and 400 °C": {"ωB97M-V": [6.9, 6.8, 6.8], "PBE0-D3(BJ)": [6.9, 6.8, 6.4], "r²SCAN-D4": [6.8, 6.8, 6.2], "ωB97M(2)": [6.9, 6.8, 6.8], "CCSD(T)": [6.9, 6.8, 6.8]}, "note": "The rate also counts the bridged molecule's own channels, which fade as it splits, so it can fall with temperature.", "notes_on_the_results": {"doubts": ["The splitting of Ru2Cl4(CO)6 isn't counted as decomposition. In ωB97M-V, under 0.1% of the formula units in 10 Pa are single RuCl2(CO)3 at 100 °C, and 6.03% at 400 °C. The total lacks their reactions with each other, and the oligomers' own channels, but for a neutral ligand's loss."]}}, "O2": {"fastest_at_400_°C": "O2 → 2 O", "log10 of a ceiling on the calculated channels' forward rate per second at 200, 300 and 400 °C": {"ωB97M-V": [-48.3, -38.7, -32.0], "PBE0-D3(BJ)": [-49.1, -39.4, -32.5], "r²SCAN-D4": [-51.4, -41.2, -34.1], "ωB97M(2)": [-47.9, -38.4, -31.7], "CCSD(T)": [-45.8, -36.6, -30.2]}}}}, "simulated_growth": {"about": "Simulated every 25 °C. Growth is the metal's atoms a nm² in the last cycle, and counts from 0.15. It's unlimited, as in chemical vapour deposition, if it's over 30 or if a dose of the precursor by itself still deposits over a quarter as much after 200 to 1,900 s of it, on the shared steps, which lack any traps or routes that this cycle's add. That deposit may then still be changing, by tenfold or more. What one reactant deposits otherwise is named at about that share, and etching is a net loss of the metal. Such rates assume an endless supply of gas. Self-limited growth needn't be saturated, since the cycle may clear the residues that stop a reactant by itself. A window is where growth is self-limited, the metal's share of the deposit is within 9 at.% of the film's, the precursor doesn't go on depositing with its residues, and no foreign solid is named. One is named only if it's favoured at the end of every dose (in unlimited growth, of the precursor's), among the elements and the incomplete set of compounds, nearly all binary, that were calculated. The face also has to hold over one atom a nm² of each of its foreign elements, even if only in whole ligands, so a solid may be favoured within a window too. Of several, the one that gains most for each of its atoms is named, though another may be more stable. All four functionals put every checked deposition from a halide, a carbonyl or RuO4 too far uphill, by about half of its enthalpy's mean size, so a lack of growth, or etching, may be false even where they agree.", "doubt": "The precursor's carbon has no sink in the model's main runs, so any that stays shuts the face, and limits the growth by assumption. A lack of deposition by the precursor alone, or a window's upper end, is therefore no sign that it's stable. In the other limit, if its carbon can also become graphite with no barrier, which may be too easy, the precursor alone first goes on depositing at 300 °C in rev-vdW-DF2. Only bare C atoms and chains become graphite, so any other fragments can jam the face, and delay that by over 100 K. RuCl3 (which is assumed to be as volatile as RuI3) or RuO2 leaves as fast as its vapour pressure in the model allows at 425 to 475 °C in rev-vdW-DF2; 375 to 550 °C in r²SCAN+rVV10; 425 to 525 °C in optB88-vdW; 500 °C in RPBE. That rate is an upper bound, and the pressure can be several powers of ten off, so any etching, onset or end of growth there is unsure. Up to 400 °C the film is etched as RuO4 in only some functionals (350 to 400 °C in RPBE), so that may be their error.", "rev-vdW-DF2": {"outcomes": {"50 to 525 °C": "no growth of Ru, with solid RuO2 favoured", "550 to 650 °C": "unlimited growth"}, "°C": [100, 150, 200, 250, 300, 350, 400], "Ru in a cycle": [0, 0, 0, 0, 0, 0, 0], "Ru from the precursor alone, with no sink for its carbon": [0, 0, 0, 0.019, 0.3, 2.7, 18], "Ru from the precursor alone, if its residues can form solids, and its carbon graphite, with no barrier": [0, 0, 0, 0.019, 0.3, 2.7, 18], "C left in broken ligands by its first dose": [0, 0, 0, 0, 0, 0, 0], "at_400_°C_where_the_cycles_give_no_growth": {"left_on_each_nm2": {"O*": 16}}}, "r²SCAN+rVV10": {"outcomes": {"50 to 575 °C": "no growth of Ru, with solid RuO2 favoured", "600 °C": "etching, with solid RuO2 favoured", "625 to 650 °C": "unlimited growth, with solid RuO2 favoured"}, "°C": [100, 150, 200, 250, 300, 350, 400], "Ru in a cycle": [0, 0, 0, 0, 0, 0, 0], "Ru from the precursor alone, with no sink for its carbon": [0, 0, 0, 0, 0.011, 0.17, 1.4], "Ru from the precursor alone, if its residues can form solids, and its carbon graphite, with no barrier": [0, 0, 0, 0, 0.011, 0.17, 1.4], "C left in broken ligands by its first dose": [0, 0, 0, 0, 0, 0, 0], "at_400_°C_where_the_cycles_give_no_growth": {"left_on_each_nm2": {"O*": 16}}}, "optB88-vdW": {"outcomes": {"50 to 500 °C": "no growth of Ru, with solid RuO2 favoured", "525 °C": "unlimited growth, with solid RuO2 favoured", "550 to 650 °C": "unlimited growth"}, "°C": [100, 150, 200, 250, 300, 350, 400], "Ru in a cycle": [0, 0, 0, 0, 0, 0, 0], "Ru from the precursor alone, with no sink for its carbon": [0, 0, 0, 0.0072, 0.14, 1.5, 12], "Ru from the precursor alone, if its residues can form solids, and its carbon graphite, with no barrier": [0, 0, 0, 0.0072, 0.14, 1.5, 12], "C left in broken ligands by its first dose": [0, 0, 0, 0, 0, 0, 0], "at_400_°C_where_the_cycles_give_no_growth": {"left_on_each_nm2": {"O*": 16}}}, "RPBE": {"outcomes": {"50 to 325 °C": "no growth of Ru, with solid RuO2 favoured", "350 to 650 °C": "etching"}, "°C": [100, 150, 200, 250, 300, 350, 400], "Ru in a cycle": [0, 0, 0, 0, 0, -1.0, -1.0], "Ru from the precursor alone, with no sink for its carbon": [0, 0, 0, 0, 0.038, 0.3, 1.9], "Ru from the precursor alone, if its residues can form solids, and its carbon graphite, with no barrier": [0, 0, 0, 0, 0.038, 0.3, 1.9], "C left in broken ligands by its first dose": [0, 0, 0, 0, 0, 0, 0], "at_325_°C_where_the_cycles_give_no_growth": {"left_on_each_nm2": {"O*": 14}}}, "rev-vdW-DF2, if every adsorbate crowds every other": {"50 to 525 °C": "no growth of Ru, with solid RuO2 favoured", "550 to 650 °C": "unlimited growth"}, "rev-vdW-DF2, if a metal atom can join or leave the film with one halogen, as at a kink": {"50 to 525 °C": "no growth of Ru, with solid RuO2 favoured", "550 to 650 °C": "unlimited growth"}}, "one_simulated_cycle": {"about": "Cycle 3 of rev-vdW-DF2's simulation at 400 °C, on each nm². Only the largest amounts are given.", "doses": [{"dose": "[RuCl2(CO)3]2", "gases_given_off_less_taken_up": {"O2(g)": 0.032}, "left_after_its_purge": {"O*": 16}}, {"dose": "O2", "gases_given_off_less_taken_up": {"O2(g)": -0.032}, "left_after_its_purge": {"O*": 16}}]}, "simulated_window_up_to_400_°C": {"rev-vdW-DF2": "none", "r²SCAN+rVV10": "none", "optB88-vdW": "none", "RPBE": "none", "agreement": "No functional has one.", "rev-vdW-DF2, if every adsorbate crowds every other": "none", "rev-vdW-DF2, if a metal atom can join or leave the film with one halogen, as at a kink": "none"}}